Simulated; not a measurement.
{"material": "amorphous SiO₂/largely crystalline HfO₂ with an oxide layer of 50% Ga and 50% Gd", "family": "dipole layers between amorphous silica and largely crystalline hafnia", "design": {"dopant": "Ga", "codopant": "Gd", "share": 50}, "added_cations_1e14_per_cm2": {"Ga": 3.63, "Gd": 3.63}, "method": "Learned potentials made this structure. NEP89 quenched the two films, and PET-MAD relaxed them, and then, with every mass set to 25 u, melted the middle of the stack at 5000 K, held it at 3200 K for 4.5 ps, cooled it to 1400 K in 9 ps and then to 100 K, and relaxed it. r²SCAN in VASP at 420 eV (PAW, Γ point, dipole correction) then relaxed it for up to 12 steps, towards 0.12 eV/Å. Atoms tagged 0 stayed where the potentials put them, and those tagged 2 moved as one body. A threshold shift is the vacuum step of a blank, which is the same stack with a layer of HfO₂, less this stack's. The learned potential is poor for open 4f shells, so it melted Y in place of Gd, and only the DFT relaxation tells the two apart. There Gd is trivalent, with its 4f electrons held in the core, so their levels are left out of the gap. Our DFT code has no PAW file of Eu, Gd or Yb with 4f in the core, so VASP calculated these cells. The undoped ones are our DFT code's.", "check_against_measurements": "This method missed its check: for six elements, differences between mean shifts were 0.32 V off, where 0.25 was allowed and predicting no change gives 0.44. That supports a large change's direction, and not its size. The other quantities are unchecked. No measured shift was compared for Ga. Measured with Gd alone, in other stacks: about −0.35 V from a cap of unknown dose, though +0.11 V without the gate's silicon overlayer (Caraveo-Frescas et al., Applied Physics Letters, 2012).", "limits": "There is no silicon channel, gate metal or fixed charge, and the layer was put at the interface by hand. The potentials have no explicit long-range electrostatics. PET-MAD's energies favour large dipoles more than r²SCAN's do, so it probably exaggerates differences between layers. The slab's free faces can set its gap. The melt's height is fixed by an assumed volume for each oxide, which the added thickness mostly repeats.", "note": "This is one small glass. Its step scatters from glass to glass by 0.6 to 1.2 V, depending on the layer, so only the mean of many is a prediction. A state's shares are of its weight inside VASP's PAW spheres, and another division would give other shares.", "zero_of_the_shifts": "The blank only adds HfO₂ to HfO₂, which should shift nothing, yet its vacuum step lies 0.26 ± 0.05 V from that of the stack with no layer, for an unknown cause. So the zero of these shifts is unsure by about that much, and those from the blank were mostly more negative than the measured ones. This layer's mean shift is negative from the blank and positive from the stack with no layer, so the calculation doesn't show which way it moves a threshold.", "threshold_shift_of_all_cells_V": {"mean": -0.247, "standard_error": 0.072, "cells": 127, "mean_from_the_stack_with_no_layer": 0.017}, "r2SCAN": {"vacuum_step_hafnia_less_silica_eV": -1.755, "slab_gap_eV": 3.982, "highest_filled_state_shares": {"O": 0.93, "Si": 0.0, "Hf": 0.06, "Ga": 0.0, "Gd": 0.01}, "lowest_empty_state_shares": {"O": 0.17, "Si": 0.0, "Hf": 0.82, "Ga": 0.0, "Gd": 0.0}, "threshold_shift_V": 0.987, "largest_force_left_eV_per_angstrom": 0.11, "dopants": {"Ga": {"effective_coordination_number": 4.21, "oxygen_bond_angstrom": 1.871, "share_of_its_oxygens_on_Si": 0.4, "share_of_its_oxygens_on_Hf": 0.67}, "Gd": {"effective_coordination_number": 5.08, "oxygen_bond_angstrom": 2.292, "share_of_its_oxygens_on_Si": 0.29, "share_of_its_oxygens_on_Hf": 0.93}}, "Si_O_Si_bridges": 39, "oxygens_on_one_Si": 18, "O_O_bonds": 0}, "structure_from_the_learned_potentials": {"cell_angstrom": [10.5, 10.5, 29.0], "elements": "O Si Si O O Si Si O O Si O O O O O O Si Si O O O O O Si O O O O O Si O O Si Si Si O O O O O Si O Si O O Si O Si O O O O O O Si Si Si O Si O Si O O O O O Si Si Si O O O O O Hf O O O O O Hf O Hf O Hf O O O O Hf O O O O O Hf O Hf Hf O Hf O O Hf Hf O O O O Hf O O Hf O O Hf Hf O Hf Hf O Hf Hf O O O Hf O O O O Hf O Hf O O Hf Hf O O O O O O O O Ga O O O Gd Ga Ga Gd Ga Gd O Gd O O O O O O", "tags": "10001001011011011111001100001111101001110010110010011001110010110010011122221221212122121122222112222121121211221221121211111121211221122211111111111111111111111111", "positions_angstrom": [[9.69, 0.929, 10.172], [0.858, 0.258, 6.55], [0.683, 7.931, 6.202], [0.767, 7.976, 7.832], [7.338, 4.881, 11.455], [5.648, 7.048, 6.457], [1.409, 3.101, 6.615], [6.524, 4.732, 14.199], [6.904, 7.275, 5.404], [2.76, 0.829, 13.478], [3.025, 9.791, 13.078], [8.52, 2.298, 8.078], [3.503, 4.454, 12.568], [5.51, 9.261, 11.968], [2.857, 6.079, 7.922], [3.6, 0.918, 14.91], [4.114, 7.779, 16.942], [3.671, 3.155, 11.623], [9.239, 6.744, 11.679], [2.114, 8.196, 9.659], [10.346, 3.455, 6.357], [1.143, 9.414, 5.668], [1.293, 1.414, 13.615], [9.494, 10.121, 11.103], [4.306, 6.373, 5.801], [8.108, 4.556, 6.856], [7.948, 8.412, 7.489], [8.141, 2.042, 5.604], [7.974, 9.622, 11.274], [6.704, 3.61, 10.649], [10.193, 3.396, 9.898], [1.895, 6.546, 12.755], [5.538, 6.041, 14.25], [8.178, 8.204, 5.868], [6.587, 8.92, 10.871], [1.36, 10.481, 8.073], [1.685, 6.778, 5.674], [3.678, 1.828, 12.54], [6.204, 9.514, 9.426], [4.6, 6.726, 12.95], [8.206, 0.493, 6.158], [6.148, 6.028, 7.605], [9.014, 2.285, 9.664], [6.993, 0.261, 7.253], [2.903, 6.76, 17.465], [3.308, 6.026, 12.194], [1.627, 2.932, 8.202], [8.802, 3.104, 6.681], [10.3, 9.124, 10.084], [5.395, 8.51, 7.186], [6.852, 3.969, 9.107], [7.754, 2.383, 10.699], [3.486, 6.251, 10.59], [9.749, 0.4, 6.672], [2.838, 5.842, 6.328], [1.26, 3.746, 9.592], [8.001, 6.236, 10.788], [2.42, 3.16, 10.588], [6.639, 9.308, 7.921], [1.596, 1.596, 5.982], [0.971, 2.93, 16.369], [2.412, 4.269, 6.042], [6.812, 7.328, 10.784], [5.188, 3.217, 11.017], [9.667, 7.594, 5.679], [8.064, 9.692, 5.163], [2.384, 6.584, 9.415], [0.899, 9.18, 8.923], [7.376, 5.182, 8.173], [8.357, 5.986, 9.204], [8.579, 2.155, 13.395], [1.254, 5.384, 9.67], [4.711, 6.591, 22.025], [4.381, 8.34, 23.836], [3.232, 10.091, 23.41], [7.19, 4.841, 23.79], [4.708, 4.167, 17.46], [9.634, 8.344, 23.833], [7.232, 10.094, 21.831], [5.771, 8.296, 20.216], [0.568, 1.341, 22.304], [9.739, 5.051, 14.04], [5.825, 4.84, 22.312], [4.116, 5.804, 19.655], [3.235, 3.091, 23.408], [1.937, 4.846, 23.786], [8.376, 1.724, 19.34], [7.238, 6.585, 21.829], [10.149, 2.718, 15.423], [8.466, 10.256, 19.912], [4.708, 3.091, 22.017], [4.707, 10.094, 22.026], [9.959, 6.595, 22.02], [1.936, 1.341, 23.776], [9.633, 4.846, 23.837], [4.783, 9.919, 19.671], [0.618, 8.19, 20.204], [8.488, 6.591, 23.413], [5.823, 1.343, 22.315], [9.631, 1.337, 23.832], [8.486, 3.092, 23.418], [1.726, 9.388, 17.518], [1.983, 3.095, 21.824], [0.777, 3.248, 19.618], [2.457, 6.73, 19.704], [7.238, 3.092, 21.832], [2.608, 3.291, 19.006], [9.959, 3.095, 22.028], [8.474, 8.248, 19.708], [10.463, 6.613, 13.224], [9.953, 10.091, 22.015], [7.192, 8.341, 23.782], [1.432, 9.957, 19.467], [1.983, 10.088, 21.823], [1.987, 6.591, 21.824], [4.424, 2.564, 18.836], [3.156, 0.156, 16.789], [4.377, 1.346, 23.836], [4.725, 8.948, 13.735], [3.235, 6.59, 23.411], [0.91, 5.247, 20.139], [8.387, 3.696, 14.495], [9.39, 6.39, 19.619], [9.976, 7.876, 14.627], [6.023, 3.84, 19.604], [9.951, 10.146, 12.635], [0.574, 4.845, 22.309], [3.71, 8.604, 15.595], [1.94, 8.343, 23.78], [9.924, 10.182, 18.488], [5.473, 6.922, 17.299], [8.486, 10.09, 23.412], [7.189, 1.345, 23.791], [6.924, 8.081, 18.292], [3.091, 8.645, 19.877], [4.379, 4.837, 23.831], [0.572, 8.345, 22.305], [5.821, 8.342, 22.312], [10.286, 6.717, 17.976], [3.151, 0.611, 18.931], [7.396, 6.137, 18.783], [5.384, 1.313, 20.223], [4.792, 1.449, 17.171], [6.092, 10.256, 14.544], [7.492, 2.623, 16.037], [1.903, 4.173, 16.029], [10.03, 1.049, 13.903], [0.079, 3.088, 17.777], [0.651, 1.291, 20.22], [4.593, 9.162, 17.752], [9.043, 1.474, 17.111], [3.358, 5.05, 16.582], [7.725, 3.288, 19.972], [5.648, 1.782, 15.19], [5.62, 5.415, 18.61], [10.286, 8.497, 16.793], [8.035, 8.514, 16.704], [8.002, 9.016, 14.559], [1.683, 1.503, 16.614], [6.311, 7.48, 14.434], [9.172, 4.35, 19.859], [9.404, 0.067, 15.418], [4.285, 5.805, 15.23], [6.864, 10.115, 18.783]]}, "structure_after_r2SCAN": {"cell_angstrom": [10.5, 10.5, 29.0], "elements": "O Si Si O O Si Si O O Si O O O O O O Si Si O O O O O Si O O O O O Si O O Si Si Si O O O O O Si O Si O O Si O Si O O O O O O Si Si Si O Si O Si O O O O O Si Si Si O O O O O Hf O O O O O Hf O Hf O Hf O O O O Hf O O O O O Hf O Hf Hf O Hf O O Hf Hf O O O O Hf O O Hf O O Hf Hf O Hf Hf O Hf Hf O O O Hf O O O O Hf O Hf O O Hf Hf O O O O O O O O Ga O O O Gd Ga Ga Gd Ga Gd O Gd O O O O O O", "tags": "10001001011011011111001100001111101001110010110010011001110010110010011122221221212122121122222112222121121211221221121211111121211221122211111111111111111111111111", "positions_angstrom": [[9.602, 0.889, 10.115], [0.858, 0.258, 6.55], [0.683, 7.931, 6.202], [0.767, 7.976, 7.832], [7.375, 4.898, 11.451], [5.648, 7.048, 6.457], [1.409, 3.101, 6.615], [6.581, 4.866, 14.184], [6.904, 7.275, 5.404], [2.78, 0.955, 13.488], [3.038, 9.913, 13.114], [8.52, 2.298, 8.078], [3.498, 4.526, 12.57], [5.484, 9.303, 11.941], [2.857, 6.079, 7.922], [3.57, 1.08, 14.938], [4.142, 7.996, 16.96], [3.679, 3.227, 11.626], [9.252, 6.796, 11.659], [2.119, 8.2, 9.652], [10.346, 3.455, 6.357], [1.143, 9.414, 5.668], [1.324, 1.576, 13.559], [9.487, 10.127, 11.11], [4.306, 6.373, 5.801], [8.108, 4.556, 6.856], [7.948, 8.412, 7.489], [8.141, 2.042, 5.604], [7.995, 9.556, 11.393], [6.712, 3.637, 10.656], [10.203, 3.367, 9.914], [1.924, 6.642, 12.725], [5.584, 6.168, 14.232], [8.178, 8.204, 5.868], [6.596, 8.92, 10.893], [1.36, 10.481, 8.073], [1.685, 6.778, 5.674], [3.747, 1.925, 12.575], [6.283, 9.532, 9.442], [4.623, 6.809, 12.934], [8.206, 0.493, 6.158], [6.148, 6.028, 7.605], [8.995, 2.291, 9.662], [6.993, 0.261, 7.253], [2.926, 6.973, 17.461], [3.336, 6.099, 12.184], [1.627, 2.932, 8.202], [8.802, 3.104, 6.681], [10.321, 9.133, 10.112], [5.395, 8.51, 7.186], [6.852, 3.969, 9.107], [7.744, 2.397, 10.71], [3.505, 6.268, 10.573], [9.749, 0.4, 6.672], [2.838, 5.842, 6.328], [1.262, 3.742, 9.595], [8.016, 6.26, 10.782], [2.422, 3.169, 10.602], [6.639, 9.308, 7.921], [1.596, 1.596, 5.982], [0.981, 3.133, 16.386], [2.412, 4.269, 6.042], [6.802, 7.328, 10.793], [5.185, 3.305, 11.014], [9.667, 7.594, 5.679], [8.064, 9.692, 5.163], [2.387, 6.587, 9.41], [0.899, 9.18, 8.923], [7.376, 5.182, 8.173], [8.36, 5.992, 9.199], [8.586, 2.281, 13.4], [1.26, 5.38, 9.671], [4.782, 6.807, 21.998], [4.452, 8.556, 23.809], [3.304, 10.306, 23.383], [7.261, 5.057, 23.763], [4.73, 4.372, 17.492], [9.705, 8.559, 23.806], [7.304, 10.31, 21.803], [5.834, 8.53, 20.203], [0.64, 1.557, 22.277], [9.798, 5.144, 13.979], [5.896, 5.056, 22.284], [4.131, 6.03, 19.651], [3.306, 3.306, 23.381], [2.009, 5.062, 23.759], [8.439, 1.904, 19.386], [7.31, 6.801, 21.801], [10.174, 2.894, 15.424], [8.513, 10.435, 19.911], [4.78, 3.307, 21.99], [4.778, 10.309, 21.998], [10.031, 6.81, 21.993], [2.007, 1.557, 23.749], [9.704, 5.062, 23.81], [4.832, 10.132, 19.657], [0.68, 8.408, 20.196], [8.56, 6.807, 23.386], [5.895, 1.559, 22.288], [9.702, 1.552, 23.805], [8.558, 3.308, 23.391], [1.785, 9.596, 17.52], [2.054, 3.311, 21.797], [0.798, 3.463, 19.613], [2.48, 6.958, 19.696], [7.31, 3.307, 21.805], [2.619, 3.475, 18.986], [10.03, 3.311, 22.001], [8.518, 8.444, 19.669], [10.498, 6.706, 13.179], [10.024, 10.307, 21.988], [7.263, 8.556, 23.755], [1.479, 10.179, 19.452], [2.054, 10.304, 21.796], [2.059, 6.806, 21.796], [4.445, 2.779, 18.83], [3.176, 0.382, 16.811], [4.449, 1.561, 23.809], [4.746, 9.059, 13.732], [3.306, 6.806, 23.384], [0.952, 5.453, 20.136], [8.437, 3.829, 14.489], [9.42, 6.589, 19.62], [10.003, 7.968, 14.571], [6.046, 4.061, 19.623], [9.961, 10.272, 12.634], [0.645, 5.061, 22.282], [3.757, 8.753, 15.579], [2.011, 8.559, 23.753], [9.991, 10.366, 18.512], [5.502, 7.14, 17.314], [8.558, 10.306, 23.385], [7.26, 1.561, 23.764], [6.986, 8.295, 18.25], [3.142, 8.858, 19.849], [4.451, 5.052, 23.804], [0.644, 8.56, 22.278], [5.892, 8.558, 22.285], [10.335, 6.884, 17.993], [3.201, 0.825, 18.937], [7.439, 6.349, 18.765], [5.438, 1.524, 20.2], [4.796, 1.685, 17.155], [6.074, 10.413, 14.47], [7.514, 2.774, 16.019], [1.91, 4.38, 16.052], [10.071, 1.207, 13.877], [0.086, 3.293, 17.788], [0.72, 1.51, 20.209], [4.63, 9.387, 17.74], [9.07, 1.622, 17.115], [3.386, 5.248, 16.589], [7.76, 3.486, 19.945], [5.652, 1.98, 15.122], [5.654, 5.638, 18.617], [10.353, 8.644, 16.74], [8.075, 8.708, 16.655], [8.067, 9.204, 14.439], [1.683, 1.699, 16.637], [6.34, 7.621, 14.404], [9.202, 4.566, 19.856], [9.492, 0.204, 15.396], [4.345, 5.914, 15.217], [6.934, 10.314, 18.751]]}, "run_times": ["melt and quench of 2 cells with the learned potential PET-MAD, 64 runs (164 atoms): 2,057 to 6,006 s each on 4 vCPUs (AMD EPYC, Intel Xeon).", "r²SCAN relaxation in VASP, 128 runs (164 atoms): 803 to 10,857 s each on 16 vCPUs (AMD EPYC, Intel Xeon).", "HSE06 single point in VASP, 4 runs (164 atoms): 1,574 to 2,315 s each on 16 vCPUs (AMD EPYC, Intel Xeon)."]}